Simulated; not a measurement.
{"formula": "Li2AgScI6", "space_group": "R3", "property": "relaxed structure and formation energy", "method": {"name": "r²SCAN+rVV10", "program": "our DFT code"}, "notes": ["The values with spin–orbit coupling rest on a further run, with no atom moved. All the others leave it out. In our tests on six compounds, our DFT code and VASP differed by 0.01 eV per atom on average in the coupling's effect on the formation energy.", "The hull is built from a list of measured and predicted phases of these elements, in the same method. Most of those were relaxed by a learned potential and then loosely by DFT, which in a few left the potential's cell as it was.", "In our tests the cohesive energies of 22 transition metals missed by 0.4 eV per atom on average, and a compound carries its elements' errors in proportion.", "A label such as Li1 counts that element's sites, in the structure's order.", "The formation energy is relative to bcc Li, fcc Ag, hcp Sc (ferromagnetic in r²SCAN+rVV10, unlike the real metal; the moments lower that metal by about 40 meV per Sc atom) and solid I₂.", "Our list of phases has no other structure of this formula, so none was compared.", "r²SCAN+rVV10 puts Cu's and Ag's filled d levels too high, so such a compound's gap is typically 1 to 2 eV too narrow, and can close.", "With spin–orbit coupling a gap in r²SCAN+rVV10 is usually too narrow, so it needn't be nearer the real one than the gap without."], "caution": "Some of these results are doubtful; see the notes after them.", "structure": {"cell": {"a": 7.291, "c": 20.594}, "sites": [["Li", "3a", 0, 0, 0], ["Li", "3a", 0, 0, 0.4932], ["Ag", "3a", 0, 0, 0.1657], ["Sc", "3a", 0, 0, 0.8231], ["I", "9b", 0.0113, 0.3366, 0.41], ["I", "9b", 0.0206, 0.6765, 0.5748]], "relaxed_in": "r²SCAN+rVV10", "before_relaxation": {"source": "a calculated one from the Alexandria database", "space_group": "R3", "cell": {"a": 7.493, "c": 21.046}, "sites": [["Li", "3a", 0, 0, 0], ["Li", "3a", 0, 0, 0.4772], ["Ag", "3a", 0, 0, 0.2213], ["Sc", "3a", 0, 0, 0.8079], ["I", "9b", 0.0116, 0.3391, 0.4036], ["I", "9b", 0.043, 0.6951, 0.5652]]}}, "values": {"formation_energy_eV_per_atom": -1.158, "energy_above_hull_meV_per_atom": 16, "cohesive_energy_eV_per_atom": 3.09, "band_gap_eV": 2.2, "gap_is_direct": false, "least_direct_gap_eV": 2.22, "density_g_per_cm3": 4.88, "volume_Å3_per_atom": 31.6, "magnetic_order": "none", "formation_energy_with_spin_orbit_eV_per_atom": -1.142, "band_gap_with_spin_orbit_eV": 2.1, "least_direct_gap_with_spin_orbit_eV": 2.14, "dimensions_of_bonding": 3, "is_polar": true, "nearest_neighbours_Å": {"Sc–I": 2.89, "Li–I": 2.96, "Ag–I": 2.98}, "neighbours": {"Li1": "6 I (3 at 2.96 and 3 at 2.99 Å) and 1 Ag at 3.41 Å [LiI₆ octahedron, angles 84 to 94°]", "Li2": "6 I at 2.96 Å [LiI₆ octahedron]", "Ag": "6 I (3 at 2.98 and 3 at 3.10 Å) and 1 Li at 3.41 Å [AgI₆ octahedron, angles 87 to 95°]", "Sc": "6 I (3 at 2.89 and 3 at 2.90 Å) [ScI₆ octahedron]", "I1": "1 Sc at 2.89 Å, 2 Li at 2.96 Å and 1 Ag at 3.10 Å", "I2": "1 Sc at 2.90 Å, 2 Li at 2.96 and 2.99 Å and 1 Ag at 2.98 Å"}, "shortest_distances_of_other_pairs_Å": {"Li–Sc": 3.64}, "lowest_mixture_of_other_formulas": [{"formula": "LiI", "space_group": "Fm-3m", "share_of_atoms": 0.4, "formation_energy_eV_per_atom": -1.365, "structure_is_from": "the Materials Project"}, {"formula": "ScI3", "space_group": "R-3", "share_of_atoms": 0.4, "formation_energy_eV_per_atom": -1.437, "structure_is_by_analogy": true}, {"formula": "AgI", "space_group": "P6_3mc", "share_of_atoms": 0.2, "formation_energy_eV_per_atom": -0.269, "structure_is_from": "the Materials Project"}], "energy_above_that_mixture_meV_per_atom": 16}, "notes_on_the_results": {"notes": ["DFT reaches this structure both by itself and after a learned potential has taken the relaxation's first steps. No distortion of lower symmetry was looked for, except any that an order of spins or orbitals brings, so the crystal may be unstable against one.", "The crystal's relaxation moved far from the starting structure.", "Through its 6 I, Li1 shares faces with 1 Ag and 1 Sc, and corners with 6 Li (Li–I–Li 129 to 136°), 3 Ag and 3 Sc. Through its 6 I, Li2 shares edges with 3 Ag and 3 Sc, and corners with 6 Li (Li–I–Li 129 to 136°). Through its 6 I, Ag shares a face with 1 Li, edges with 3 Li and 3 Sc, and corners with 3 Li. Through its 6 I, Sc shares a face with 1 Li, edges with 3 Li and 3 Ag, and corners with 3 Li.", "No moments survive from a start with parallel spins.", "The band gap is indirect, from a point near k = (0.29, −0.14, 0.25) to the zone-boundary point k = (0.5, 0, 0.5). The least direct gap lies at the zone-boundary point k = (0, 0.5, 1). Here k is in the reciprocal axes of the conventional cell."], "on_the_method": {"known_error": "On compounds with a large volume per atom in our tests, it missed measured formation enthalpies by 0.06 eV per atom and volumes by 1.7% on average. Its competing phases and elements may have used any of our builds. Put on one zero, their energies agreed within 0.13 meV per atom in nine of ten, but about one magnetic run in fifty ended in another state."}}, "run_times": {"relaxation_and_ground_state": ["The learned potential PET-MAD, first guess at the structure, which DFT may not use (10 atoms): 15 s on 4 vCPUs (AMD EPYC).", "Our DFT code, r²SCAN+rVV10 single point, 4 runs (10 atoms): from 6 s (25 k-points) to 33 s (5×5×5 k-mesh) on 4 vCPUs (Intel Xeon), summing to 87 s.", "Our DFT code, r²SCAN+rVV10 relaxation, 2 runs (10 atoms): 18 s (3×3×3 k-mesh, 6 steps) and 37 s (25 k-points, 10 steps) on 4 vCPUs (Intel Xeon).", "Our DFT code, r²SCAN+rVV10 single point with band energies, 2 runs (10 atoms, 50 k-points): 6 s (bands at 51 k-points) and 7 s (bands at 69 k-points) on 16 vCPUs (AMD EPYC).", "Our DFT code, r²SCAN+rVV10 single point with band energies (10 atoms, 50 k-points, bands at 30 k-points): 18 s on 4 vCPUs (Intel Xeon).", "Our DFT code, r²SCAN+rVV10+SOC single point with band energies, 2 runs (10 atoms, 25 k-points): 7 s (with a search for the band edges over many further k-points) and 10 s (bands at 8 k-points) on 16 vCPUs.", "Together these used 20 vCPU-minutes."]}}